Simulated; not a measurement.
{"formula": "C18H16N14O2Zn", "space_group": "P-1", "property": "infrared spectrum", "method": {"name": "r²SCAN+rVV10, from the harmonic vibrations at Γ and the Born charges, with the response to a field in r²SCAN", "program": "dft", "known_error": "In our tests of r²SCAN on 200 measured infrared and Raman lines of 41 crystals, half of the frequencies were within 1.6% and nine in ten within 7%, soft ones worst, but no intensity was compared with a measurement."}, "notes": ["By symmetry, the optical modes are 75Ag, seen in Raman spectra alone; and 75Au, seen in infrared spectra alone.", "Only a few kinds of bond are examined in naming a mode's motion, so it may also stretch others.", "The lines are at their harmonic, transverse frequencies. Stability away from Γ wasn't calculated. Intensities are areas, averaged over directions and for a mole of the formula as it's written. A relative one has the largest as 100, and is null where symmetry forbids the line. Only the main shares of the kinetic energy are given.", "Harmonic stretches of bonds to H lie several per cent above the real ones.", "The remaining notes are on the crystal's structure and ground state.", "The gap in r²SCAN+rVV10 is typically 20 to 30% too narrow, by our tests."], "structure": {"cell": {"a": 7.271, "b": 7.581, "c": 9.31, "alpha": 99.72, "beta": 96.35, "gamma": 110.29}, "sites": [["Zn", "1a", 0, 0, 0], ["C", "2i", 0.0747, 0.0737, 0.3362], ["C", "2i", 0.1166, 0.3416, 0.2793], ["C", "2i", 0.2577, 0.7154, 0.5052], ["C", "2i", 0.2728, 0.5456, 0.5329], ["C", "2i", 0.3587, 0.8871, 0.6087], ["C", "2i", 0.3827, 0.5451, 0.6649], ["C", "2i", 0.4041, 0.9262, 0.158], ["C", "2i", 0.4768, 0.8906, 0.7395], ["C", "2i", 0.484, 0.7177, 0.767], ["O", "2i", 0.1919, 0.2392, 0.9229], ["N", "2i", 0.0501, 0.1545, 0.2196], ["N", "2i", 0.1529, 0.199, 0.4633], ["N", "2i", 0.1701, 0.7025, 0.9981], ["N", "2i", 0.1792, 0.3705, 0.4255], ["N", "2i", 0.2347, 0.8898, 0.0629], ["N", "2i", 0.294, 0.6295, 0.0501], ["N", "2i", 0.4437, 0.7656, 0.1512], ["H", "2i", 0.0289, 0.9203, 0.3255], ["H", "2i", 0.1234, 0.4528, 0.2194], ["H", "2i", 0.1677, 0.7136, 0.4037], ["H", "2i", 0.2249, 0.3763, 0.9699], ["H", "2i", 0.3115, 0.2332, 0.8857], ["H", "2i", 0.3486, 1.0198, 0.5872], ["H", "2i", 0.3917, 0.4118, 0.6857], ["H", "2i", 0.4284, 0.2814, 0.131]], "relaxed_in": "r²SCAN+rVV10", "starting_structure": "a measured one from the Crystallography Open Database"}, "values": {"infrared_active_lines": 75, "strongest_line_cm-1": 3242, "its_intensity_km_per_mol": 5273, "total_intensity_km_per_mol": 15551, "highest_polar_longitudinal_frequency_cm-1": 3382, "lines": [{"frequency_cm-1": 73, "symmetry": "Ag", "relative_intensity": null, "raman_active": true, "kinetic_energy": "N 46%, C 46%", "motion": "shifts C₉H₆N₇ groups"}, {"frequency_cm-1": 76, "symmetry": "Au", "relative_intensity": 0, "raman_active": false, "kinetic_energy": "N 36%, C 31%, Zn 24%"}, {"frequency_cm-1": 83, "symmetry": "Ag", "relative_intensity": null, "raman_active": true, "kinetic_energy": "C 64%, N 31%", "motion": "shifts C₉H₆N₇ groups"}, {"frequency_cm-1": 93, "symmetry": "Au", "relative_intensity": 0, "raman_active": false, "kinetic_energy": "Zn 34%, C 31%, N 24%"}, {"frequency_cm-1": 103, "symmetry": "Ag", "relative_intensity": null, "raman_active": true, "kinetic_energy": "N 45%, C 45%", "motion": "turns C₉H₆N₇ groups"}, {"frequency_cm-1": 114, "symmetry": "Ag", "relative_intensity": null, "raman_active": true, "kinetic_energy": "N 73%, C 18%"}, {"frequency_cm-1": 114, "symmetry": "Au", "relative_intensity": 0, "raman_active": false, "kinetic_energy": "N 39%, C 33%, Zn 19%"}, {"frequency_cm-1": 123, "symmetry": "Au", "relative_intensity": 0, "raman_active": false, "kinetic_energy": "C 50%, N 32%", "motion": "bends C₉H₆N₇ groups"}, {"frequency_cm-1": 128, "symmetry": "Au", "relative_intensity": 0, "raman_active": false, "kinetic_energy": "C 48%, N 28%"}, {"frequency_cm-1": 129, "symmetry": "Ag", "relative_intensity": null, "raman_active": true, "kinetic_energy": "C 59%, N 29%"}, {"frequency_cm-1": 132, "symmetry": "Ag", "relative_intensity": null, "raman_active": true, "kinetic_energy": "C 53%, N 38%", "motion": "turns C₉H₆N₇ groups"}, {"frequency_cm-1": 142, "symmetry": "Au", "relative_intensity": 1, "raman_active": false, "kinetic_energy": "Zn 38%, C 28%, N 26%"}, {"frequency_cm-1": 151, "symmetry": "Ag", "relative_intensity": null, "raman_active": true, "kinetic_energy": "N 48%, C 31%, O 17%"}, {"frequency_cm-1": 158, "symmetry": "Ag", "relative_intensity": null, "raman_active": true, "kinetic_energy": "N 48%, C 36%", "motion": "bends C₉H₆N₇ groups"}, {"frequency_cm-1": 161, "symmetry": "Au", "relative_intensity": 0, "raman_active": false, "kinetic_energy": "N 56%, O 22%, C 17%", "motion": "bends C₉H₆N₇ groups"}, {"frequency_cm-1": 165, "symmetry": "Ag", "relative_intensity": null, "raman_active": true, "kinetic_energy": "N 46%, C 35%", "motion": "bends C₉H₆N₇ groups"}, {"frequency_cm-1": 167, "symmetry": "Au", "relative_intensity": 0, "raman_active": false, "kinetic_energy": "N 42%, C 21%, Zn 17%"}, {"frequency_cm-1": 172, "symmetry": "Ag", "relative_intensity": null, "raman_active": true, "kinetic_energy": "O 42%, N 26%, C 26%"}, {"frequency_cm-1": 178, "symmetry": "Au", "relative_intensity": 2, "raman_active": false, "kinetic_energy": "N 30%, O 26%, C 20%"}, {"frequency_cm-1": 188, "symmetry": "Au", "relative_intensity": 0, "raman_active": false, "kinetic_energy": "C 40%, N 35%, O 15%"}, {"frequency_cm-1": 193, "symmetry": "Ag", "relative_intensity": null, "raman_active": true, "kinetic_energy": "N 49%, C 27%, O 19%", "motion": "bends C₉H₆N₇ groups"}, {"frequency_cm-1": 199, "symmetry": "Ag", "relative_intensity": null, "raman_active": true, "kinetic_energy": "N 38%, C 34%, O 22%", "motion": "bends C₉H₆N₇ groups"}, {"frequency_cm-1": 201, "symmetry": "Au", "relative_intensity": 2, "raman_active": false, "kinetic_energy": "Zn 43%, N 28%, C 22%"}, {"frequency_cm-1": 208, "symmetry": "Au", "relative_intensity": 0, "raman_active": false, "kinetic_energy": "N 48%, C 30%, Zn 16%", "motion": "bends C₉H₆N₇ groups"}, {"frequency_cm-1": 233, "symmetry": "Ag", "relative_intensity": null, "raman_active": true, "kinetic_energy": "N 49%, C 42%", "motion": "bends C₉H₆N₇ groups"}, {"frequency_cm-1": 243, "symmetry": "Au", "relative_intensity": 0, "raman_active": false, "kinetic_energy": "N 40%, C 39%", "motion": "bends C₉H₆N₇ groups"}, {"frequency_cm-1": 247, "symmetry": "Ag", "relative_intensity": null, "raman_active": true, "kinetic_energy": "O 52%, C 21%, N 19%", "motion": "shifts H₂O groups"}, {"frequency_cm-1": 254, "symmetry": "Au", "relative_intensity": 1, "raman_active": false, "kinetic_energy": "O 68%, N 18%", "motion": "shifts H₂O groups"}, {"frequency_cm-1": 284, "symmetry": "Ag", "relative_intensity": null, "raman_active": true, "kinetic_energy": "N 62%, C 28%", "motion": "bends C₉H₆N₇ groups"}, {"frequency_cm-1": 286, "symmetry": "Ag", "relative_intensity": null, "raman_active": true, "kinetic_energy": "N 44%, C 30%, O 19%", "motion": "bends C₉H₆N₇ groups"}, {"frequency_cm-1": 292, "symmetry": "Au", "relative_intensity": 0, "raman_active": false, "kinetic_energy": "N 45%, C 31%", "motion": "bends C₉H₆N₇ groups"}, {"frequency_cm-1": 305, "symmetry": "Au", "relative_intensity": 0, "raman_active": false, "kinetic_energy": "N 53%, C 35%", "motion": "bends C₉H₆N₇ groups"}, {"frequency_cm-1": 315, "symmetry": "Ag", "relative_intensity": null, "raman_active": true, "kinetic_energy": "O 54%, C 21%, N 15%", "motion": "shifts H₂O groups"}, {"frequency_cm-1": 321, "symmetry": "Au", "relative_intensity": 0, "raman_active": false, "kinetic_energy": "O 60%", "motion": "shifts H₂O groups"}, {"frequency_cm-1": 411, "symmetry": "Au", "relative_intensity": 0, "raman_active": false, "kinetic_energy": "C 54%, N 39%", "motion": "bends C₉H₆N₇ groups"}, {"frequency_cm-1": 413, "symmetry": "Ag", "relative_intensity": null, "raman_active": true, "kinetic_energy": "C 55%, N 40%", "motion": "bends C₉H₆N₇ groups"}, {"frequency_cm-1": 433, "symmetry": "Au", "relative_intensity": 0, "raman_active": false, "kinetic_energy": "C 74%, H 25%", "motion": "bends C₉H₆N₇ groups"}, {"frequency_cm-1": 435, "symmetry": "Ag", "relative_intensity": null, "raman_active": true, "kinetic_energy": "C 73%, H 25%", "motion": "bends C₉H₆N₇ groups"}, {"frequency_cm-1": 457, "symmetry": "Ag", "relative_intensity": null, "raman_active": true, "kinetic_energy": "C 53%, N 40%", "motion": "bends C₉H₆N₇ groups"}, {"frequency_cm-1": 458, "symmetry": "Au", "relative_intensity": 0, "raman_active": false, "kinetic_energy": "C 52%, N 41%", "motion": "bends C₉H₆N₇ groups"}, {"frequency_cm-1": 493, "symmetry": "Au", "relative_intensity": 0, "raman_active": false, "kinetic_energy": "C 56%, N 30%", "motion": "bends C₉H₆N₇ groups"}, {"frequency_cm-1": 493, "symmetry": "Ag", "relative_intensity": null, "raman_active": true, "kinetic_energy": "C 55%, N 31%", "motion": "bends C₉H₆N₇ groups"}, {"frequency_cm-1": 503, "symmetry": "Au", "relative_intensity": 2, "raman_active": false, "kinetic_energy": "C 62%, N 29%", "motion": "bends C₉H₆N₇ groups"}, {"frequency_cm-1": 504, "symmetry": "Ag", "relative_intensity": null, "raman_active": true, "kinetic_energy": "C 62%, N 29%", "motion": "bends C₉H₆N₇ groups"}, {"frequency_cm-1": 555, "symmetry": "Au", "relative_intensity": 1, "raman_active": false, "kinetic_energy": "C 61%, H 27%", "motion": "bends C₉H₆N₇ groups"}, {"frequency_cm-1": 557, "symmetry": "Ag", "relative_intensity": null, "raman_active": true, "kinetic_energy": "C 62%, H 28%", "motion": "bends C₉H₆N₇ groups"}, {"frequency_cm-1": 641, "symmetry": "Ag", "relative_intensity": null, "raman_active": true, "kinetic_energy": "C 83%", "motion": "bends C₉H₆N₇ groups"}, {"frequency_cm-1": 643, "symmetry": "Au", "relative_intensity": 0, "raman_active": false, "kinetic_energy": "C 86%", "motion": "bends C₉H₆N₇ groups"}, {"frequency_cm-1": 657, "symmetry": "Ag", "relative_intensity": null, "raman_active": true, "kinetic_energy": "N 47%, C 27%, H 26%", "motion": "bends C₉H₆N₇ groups"}, {"frequency_cm-1": 659, "symmetry": "Au", "relative_intensity": 2, "raman_active": false, "kinetic_energy": "N 47%, C 27%, H 26%", "motion": "bends C₉H₆N₇ groups"}, {"frequency_cm-1": 686, "symmetry": "Ag", "relative_intensity": null, "raman_active": true, "kinetic_energy": "N 60%, C 21%, H 19%", "motion": "bends C₉H₆N₇ groups"}, {"frequency_cm-1": 687, "symmetry": "Au", "relative_intensity": 2, "raman_active": false, "kinetic_energy": "N 59%, H 21%, C 20%", "motion": "bends C₉H₆N₇ groups"}, {"frequency_cm-1": 709, "symmetry": "Ag", "relative_intensity": null, "raman_active": true, "kinetic_energy": "H 81%", "motion": "turns H₂O groups"}, {"frequency_cm-1": 710, "symmetry": "Au", "relative_intensity": 3, "raman_active": false, "kinetic_energy": "H 84%", "motion": "turns H₂O groups"}, {"frequency_cm-1": 738, "symmetry": "Au", "relative_intensity": 0, "raman_active": false, "kinetic_energy": "C 74%", "motion": "bends C₉H₆N₇ groups"}, {"frequency_cm-1": 738, "symmetry": "Ag", "relative_intensity": null, "raman_active": true, "kinetic_energy": "C 76%", "motion": "bends C₉H₆N₇ groups"}, {"frequency_cm-1": 747, "symmetry": "Au", "relative_intensity": 1, "raman_active": false, "kinetic_energy": "N 61%, C 22%, H 16%", "motion": "bends C₉H₆N₇ groups"}, {"frequency_cm-1": 751, "symmetry": "Ag", "relative_intensity": null, "raman_active": true, "kinetic_energy": "N 58%, C 31%", "motion": "bends C₉H₆N₇ groups"}, {"frequency_cm-1": 752, "symmetry": "Au", "relative_intensity": 1, "raman_active": false, "kinetic_energy": "C 48%, N 41%", "motion": "bends C₉H₆N₇ groups"}, {"frequency_cm-1": 754, "symmetry": "Ag", "relative_intensity": null, "raman_active": true, "kinetic_energy": "C 54%, N 39%", "motion": "bends C₉H₆N₇ groups"}, {"frequency_cm-1": 769, "symmetry": "Ag", "relative_intensity": null, "raman_active": true, "kinetic_energy": "H 71%, C 18%", "motion": "turns H₂O groups"}, {"frequency_cm-1": 777, "symmetry": "Au", "relative_intensity": 8, "raman_active": false, "kinetic_energy": "H 71%, C 20%", "motion": "turns H₂O groups"}, {"frequency_cm-1": 781, "symmetry": "Au", "relative_intensity": 2, "raman_active": false, "kinetic_energy": "C 58%, N 24%, H 18%", "motion": "bends C₉H₆N₇ groups"}, {"frequency_cm-1": 786, "symmetry": "Ag", "relative_intensity": null, "raman_active": true, "kinetic_energy": "C 47%, H 30%, N 22%", "motion": "bends C₉H₆N₇ groups"}, {"frequency_cm-1": 837, "symmetry": "Ag", "relative_intensity": null, "raman_active": true, "kinetic_energy": "H 74%, C 22%", "motion": "bends C₉H₆N₇ groups"}, {"frequency_cm-1": 841, "symmetry": "Au", "relative_intensity": 1, "raman_active": false, "kinetic_energy": "H 66%, C 31%", "motion": "bends C₉H₆N₇ groups"}, {"frequency_cm-1": 846, "symmetry": "Ag", "relative_intensity": null, "raman_active": true, "kinetic_energy": "H 73%, C 24%", "motion": "bends C₉H₆N₇ groups"}, {"frequency_cm-1": 851, "symmetry": "Au", "relative_intensity": 4, "raman_active": false, "kinetic_energy": "H 79%, C 17%"}, {"frequency_cm-1": 861, "symmetry": "Au", "relative_intensity": 5, "raman_active": false, "kinetic_energy": "H 81%, C 16%"}, {"frequency_cm-1": 865, "symmetry": "Ag", "relative_intensity": null, "raman_active": true, "kinetic_energy": "H 77%, C 19%", "motion": "bends C₉H₆N₇ groups"}, {"frequency_cm-1": 888, "symmetry": "Au", "relative_intensity": 3, "raman_active": false, "kinetic_energy": "H 70%, C 28%", "motion": "bends C₉H₆N₇ groups"}, {"frequency_cm-1": 888, "symmetry": "Ag", "relative_intensity": null, "raman_active": true, "kinetic_energy": "H 71%, C 27%", "motion": "bends C₉H₆N₇ groups"}, {"frequency_cm-1": 905, "symmetry": "Ag", "relative_intensity": null, "raman_active": true, "kinetic_energy": "H 72%, C 26%", "motion": "bends C₉H₆N₇ groups"}, {"frequency_cm-1": 906, "symmetry": "Au", "relative_intensity": 0, "raman_active": false, "kinetic_energy": "H 72%, C 25%", "motion": "bends C₉H₆N₇ groups"}, {"frequency_cm-1": 982, "symmetry": "Ag", "relative_intensity": null, "raman_active": true, "kinetic_energy": "H 74%, C 25%", "motion": "bends C₉H₆N₇ groups"}, {"frequency_cm-1": 984, "symmetry": "Au", "relative_intensity": 0, "raman_active": false, "kinetic_energy": "H 75%, C 24%", "motion": "bends C₉H₆N₇ groups"}, {"frequency_cm-1": 992, "symmetry": "Au", "relative_intensity": 5, "raman_active": false, "kinetic_energy": "N 46%, C 42%", "motion": "bends C₉H₆N₇ groups"}, {"frequency_cm-1": 993, "symmetry": "Ag", "relative_intensity": null, "raman_active": true, "kinetic_energy": "N 46%, C 41%", "motion": "bends C₉H₆N₇ groups"}, {"frequency_cm-1": 1004, "symmetry": "Ag", "relative_intensity": null, "raman_active": true, "kinetic_energy": "N 62%, C 32%", "motion": "bends C₉H₆N₇ groups"}, {"frequency_cm-1": 1009, "symmetry": "Au", "relative_intensity": 0, "raman_active": false, "kinetic_energy": "N 62%, C 31%", "motion": "bends C₉H₆N₇ groups"}, {"frequency_cm-1": 1014, "symmetry": "Au", "relative_intensity": 0, "raman_active": false, "kinetic_energy": "H 74%, C 25%", "motion": "bends C₉H₆N₇ groups"}, {"frequency_cm-1": 1016, "symmetry": "Ag", "relative_intensity": null, "raman_active": true, "kinetic_energy": "H 72%, C 27%", "motion": "bends C₉H₆N₇ groups"}, {"frequency_cm-1": 1028, "symmetry": "Au", "relative_intensity": 0, "raman_active": false, "kinetic_energy": "C 72%, H 17%", "motion": "bends C₉H₆N₇ groups"}, {"frequency_cm-1": 1029, "symmetry": "Ag", "relative_intensity": null, "raman_active": true, "kinetic_energy": "C 69%, H 19%", "motion": "bends C₉H₆N₇ groups"}, {"frequency_cm-1": 1042, "symmetry": "Ag", "relative_intensity": null, "raman_active": true, "kinetic_energy": "N 44%, C 42%"}, {"frequency_cm-1": 1044, "symmetry": "Au", "relative_intensity": 0, "raman_active": false, "kinetic_energy": "C 43%, N 43%"}, {"frequency_cm-1": 1054, "symmetry": "Au", "relative_intensity": 0, "raman_active": false, "kinetic_energy": "N 83%"}, {"frequency_cm-1": 1055, "symmetry": "Ag", "relative_intensity": null, "raman_active": true, "kinetic_energy": "N 81%, C 17%"}, {"frequency_cm-1": 1072, "symmetry": "Ag", "relative_intensity": null, "raman_active": true, "kinetic_energy": "N 39%, H 31%, C 30%"}, {"frequency_cm-1": 1073, "symmetry": "Au", "relative_intensity": 2, "raman_active": false, "kinetic_energy": "N 40%, C 30%, H 30%"}, {"frequency_cm-1": 1107, "symmetry": "Au", "relative_intensity": 0, "raman_active": false, "kinetic_energy": "N 91%", "motion": "stretches N–N antisymmetrically"}, {"frequency_cm-1": 1108, "symmetry": "Ag", "relative_intensity": null, "raman_active": true, "kinetic_energy": "N 92%", "motion": "stretches N–N antisymmetrically"}, {"frequency_cm-1": 1136, "symmetry": "Au", "relative_intensity": 0, "raman_active": false, "kinetic_energy": "H 71%, C 26%", "motion": "bends C₉H₆N₇ groups"}, {"frequency_cm-1": 1136, "symmetry": "Ag", "relative_intensity": null, "raman_active": true, "kinetic_energy": "H 72%, C 26%", "motion": "bends C₉H₆N₇ groups"}, {"frequency_cm-1": 1155, "symmetry": "Ag", "relative_intensity": null, "raman_active": true, "kinetic_energy": "N 99%"}, {"frequency_cm-1": 1155, "symmetry": "Au", "relative_intensity": 0, "raman_active": false, "kinetic_energy": "N 98%"}, {"frequency_cm-1": 1170, "symmetry": "Au", "relative_intensity": 4, "raman_active": false, "kinetic_energy": "H 45%, C 34%, N 21%"}, {"frequency_cm-1": 1174, "symmetry": "Ag", "relative_intensity": null, "raman_active": true, "kinetic_energy": "H 36%, C 32%, N 32%"}, {"frequency_cm-1": 1177, "symmetry": "Au", "relative_intensity": 0, "raman_active": false, "kinetic_energy": "N 63%, C 27%"}, {"frequency_cm-1": 1178, "symmetry": "Ag", "relative_intensity": null, "raman_active": true, "kinetic_energy": "N 52%, C 28%, H 19%"}, {"frequency_cm-1": 1200, "symmetry": "Ag", "relative_intensity": null, "raman_active": true, "kinetic_energy": "H 83%", "motion": "bends C₉H₆N₇ groups"}, {"frequency_cm-1": 1202, "symmetry": "Au", "relative_intensity": 0, "raman_active": false, "kinetic_energy": "H 84%", "motion": "bends C₉H₆N₇ groups"}, {"frequency_cm-1": 1225, "symmetry": "Au", "relative_intensity": 2, "raman_active": false, "kinetic_energy": "H 71%, N 23%", "motion": "bends C₉H₆N₇ groups"}, {"frequency_cm-1": 1227, "symmetry": "Ag", "relative_intensity": null, "raman_active": true, "kinetic_energy": "H 73%, N 21%", "motion": "bends C₉H₆N₇ groups"}, {"frequency_cm-1": 1261, "symmetry": "Ag", "relative_intensity": null, "raman_active": true, "kinetic_energy": "N 41%, C 41%, H 18%"}, {"frequency_cm-1": 1263, "symmetry": "Au", "relative_intensity": 0, "raman_active": false, "kinetic_energy": "N 48%, C 36%, H 16%"}, {"frequency_cm-1": 1265, "symmetry": "Au", "relative_intensity": 0, "raman_active": false, "kinetic_energy": "N 90%", "motion": "stretches N–N"}, {"frequency_cm-1": 1266, "symmetry": "Ag", "relative_intensity": null, "raman_active": true, "kinetic_energy": "N 96%", "motion": "stretches N–N"}, {"frequency_cm-1": 1317, "symmetry": "Ag", "relative_intensity": null, "raman_active": true, "kinetic_energy": "H 41%, C 37%, N 21%"}, {"frequency_cm-1": 1317, "symmetry": "Au", "relative_intensity": 3, "raman_active": false, "kinetic_energy": "H 39%, C 39%, N 22%"}, {"frequency_cm-1": 1319, "symmetry": "Ag", "relative_intensity": null, "raman_active": true, "kinetic_energy": "C 49%, N 34%, H 17%", "motion": "stretches C–N"}, {"frequency_cm-1": 1322, "symmetry": "Au", "relative_intensity": 3, "raman_active": false, "kinetic_energy": "C 48%, N 33%, H 19%", "motion": "stretches C–N"}, {"frequency_cm-1": 1354, "symmetry": "Au", "relative_intensity": 0, "raman_active": false, "kinetic_energy": "C 50%, H 34%, N 16%"}, {"frequency_cm-1": 1356, "symmetry": "Ag", "relative_intensity": null, "raman_active": true, "kinetic_energy": "C 49%, H 33%, N 17%"}, {"frequency_cm-1": 1389, "symmetry": "Au", "relative_intensity": 1, "raman_active": false, "kinetic_energy": "C 71%, N 23%"}, {"frequency_cm-1": 1390, "symmetry": "Ag", "relative_intensity": null, "raman_active": true, "kinetic_energy": "C 81%", "motion": "stretches C–C antisymmetrically"}, {"frequency_cm-1": 1392, "symmetry": "Ag", "relative_intensity": null, "raman_active": true, "kinetic_energy": "C 49%, N 42%", "motion": "stretches C–N"}, {"frequency_cm-1": 1393, "symmetry": "Au", "relative_intensity": 2, "raman_active": false, "kinetic_energy": "C 58%, N 33%", "motion": "stretches C–N"}, {"frequency_cm-1": 1444, "symmetry": "Ag", "relative_intensity": null, "raman_active": true, "kinetic_energy": "C 55%, N 27%, H 19%"}, {"frequency_cm-1": 1444, "symmetry": "Au", "relative_intensity": 2, "raman_active": false, "kinetic_energy": "C 54%, N 27%, H 19%"}, {"frequency_cm-1": 1465, "symmetry": "Au", "relative_intensity": 2, "raman_active": false, "kinetic_energy": "C 66%, H 21%"}, {"frequency_cm-1": 1466, "symmetry": "Ag", "relative_intensity": null, "raman_active": true, "kinetic_energy": "C 64%, H 21%, N 15%"}, {"frequency_cm-1": 1485, "symmetry": "Ag", "relative_intensity": null, "raman_active": true, "kinetic_energy": "C 61%, N 29%", "motion": "stretches C–N"}, {"frequency_cm-1": 1485, "symmetry": "Au", "relative_intensity": 7, "raman_active": false, "kinetic_energy": "C 61%, N 29%", "motion": "stretches C–N"}, {"frequency_cm-1": 1542, "symmetry": "Ag", "relative_intensity": null, "raman_active": true, "kinetic_energy": "C 59%, N 25%, H 16%", "motion": "stretches C–N"}, {"frequency_cm-1": 1544, "symmetry": "Au", "relative_intensity": 4, "raman_active": false, "kinetic_energy": "C 58%, N 26%, H 16%", "motion": "stretches C–N"}, {"frequency_cm-1": 1557, "symmetry": "Ag", "relative_intensity": null, "raman_active": true, "kinetic_energy": "C 73%, H 20%"}, {"frequency_cm-1": 1558, "symmetry": "Au", "relative_intensity": 3, "raman_active": false, "kinetic_energy": "C 73%, H 21%"}, {"frequency_cm-1": 1616, "symmetry": "Au", "relative_intensity": 0, "raman_active": false, "kinetic_energy": "C 91%", "motion": "stretches C–C"}, {"frequency_cm-1": 1617, "symmetry": "Ag", "relative_intensity": null, "raman_active": true, "kinetic_energy": "C 91%", "motion": "stretches C–C"}, {"frequency_cm-1": 1641, "symmetry": "Ag", "relative_intensity": null, "raman_active": true, "kinetic_energy": "C 88%", "motion": "stretches C–C antisymmetrically"}, {"frequency_cm-1": 1642, "symmetry": "Au", "relative_intensity": 0, "raman_active": false, "kinetic_energy": "C 90%", "motion": "stretches C–C antisymmetrically"}, {"frequency_cm-1": 1667, "symmetry": "Au", "relative_intensity": 6, "raman_active": false, "kinetic_energy": "H 93%", "motion": "bends H₂O groups"}, {"frequency_cm-1": 1676, "symmetry": "Ag", "relative_intensity": null, "raman_active": true, "kinetic_energy": "H 91%", "motion": "bends H₂O groups"}, {"frequency_cm-1": 3171, "symmetry": "Au", "relative_intensity": 0, "raman_active": false, "kinetic_energy": "H 92%", "motion": "stretches C–H"}, {"frequency_cm-1": 3171, "symmetry": "Ag", "relative_intensity": null, "raman_active": true, "kinetic_energy": "H 92%", "motion": "stretches C–H"}, {"frequency_cm-1": 3182, "symmetry": "Au", "relative_intensity": 0, "raman_active": false, "kinetic_energy": "H 91%", "motion": "stretches C–H"}, {"frequency_cm-1": 3183, "symmetry": "Ag", "relative_intensity": null, "raman_active": true, "kinetic_energy": "H 91%", "motion": "stretches C–H"}, {"frequency_cm-1": 3189, "symmetry": "Ag", "relative_intensity": null, "raman_active": true, "kinetic_energy": "H 92%", "motion": "stretches C–H"}, {"frequency_cm-1": 3189, "symmetry": "Au", "relative_intensity": 0, "raman_active": false, "kinetic_energy": "H 92%", "motion": "stretches C–H"}, {"frequency_cm-1": 3204, "symmetry": "Ag", "relative_intensity": null, "raman_active": true, "kinetic_energy": "H 92%", "motion": "stretches C–H"}, {"frequency_cm-1": 3205, "symmetry": "Au", "relative_intensity": 7, "raman_active": false, "kinetic_energy": "H 92%", "motion": "stretches C–H"}, {"frequency_cm-1": 3234, "symmetry": "Ag", "relative_intensity": null, "raman_active": true, "kinetic_energy": "H 93%", "motion": "stretches O–H"}, {"frequency_cm-1": 3242, "symmetry": "Au", "relative_intensity": 100, "raman_active": false, "kinetic_energy": "H 94%", "motion": "stretches O–H"}, {"frequency_cm-1": 3269, "symmetry": "Ag", "relative_intensity": null, "raman_active": true, "kinetic_energy": "H 91%", "motion": "stretches C–H"}, {"frequency_cm-1": 3269, "symmetry": "Au", "relative_intensity": 11, "raman_active": false, "kinetic_energy": "H 91%", "motion": "stretches C–H"}, {"frequency_cm-1": 3282, "symmetry": "Au", "relative_intensity": 0, "raman_active": false, "kinetic_energy": "H 91%", "motion": "stretches C–H"}, {"frequency_cm-1": 3282, "symmetry": "Ag", "relative_intensity": null, "raman_active": true, "kinetic_energy": "H 91%", "motion": "stretches C–H"}, {"frequency_cm-1": 3350, "symmetry": "Ag", "relative_intensity": null, "raman_active": true, "kinetic_energy": "H 94%", "motion": "stretches O–H"}, {"frequency_cm-1": 3357, "symmetry": "Au", "relative_intensity": 74, "raman_active": false, "kinetic_energy": "H 93%", "motion": "stretches O–H"}]}, "ground_state": {"method": "r²SCAN+rVV10", "program": "dft", "energy_above_hull_meV_per_atom": 235, "magnetic_order": "none"}, "notes_on_the_results": {"notes": ["The Born charges, as means over directions and each element's atoms, are 2.62 for Zn, 0.16 for C, −1.44 for O, −0.55 for N and 0.32 for H. A line's dipole needn't follow from the mean Born charges, since their principal values run from 2.07 to 3.26 for Zn, from −0.35 to 1.46 for C, from −1.84 to −1.14 for O, from −1.70 to 0.03 for N and from −0.09 to 1.79 for H."]}, "run_times": {"this_property": ["r²SCAN+rVV10 finite-difference Γ-point phonons with their ground state (51 atoms, 24 k-points): 21 min on 16 vCPUs (Intel Xeon).", "r²SCAN DFPT permittivity and Born charges with their ground state (51 atoms, 24 k-points, further k-points of its own for the field's response): 56 s on 16 vCPUs (Intel Xeon).", "Together these used 5.8 vCPU-hours."]}}